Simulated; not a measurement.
{"formula": "TmMoO4F", "space_group": "P2_1/c", "property": "refractive index and optical absorption", "method": {"name": "r²SCAN by independent particles, moved to HSE06's gap, without excitons, local fields, phonons or spin–orbit coupling", "program": "our DFT code"}, "notes": ["The 4f electrons of Tm are held in the core, so every transition from or to them is missing, and the real crystal can absorb light below these onsets.", "The onsets share the error of HSE06's gap. In our tests on 35 oxides of early transition metals to which it gave over 4 eV, HSE06's gap was always wider than the measured one, mostly an edge of absorption, by 1.0 eV on average.", "Coordinates of k are in the reciprocal axes of the conventional cell.", "The remaining notes are on the crystal's structure and ground state.", "Tm is calculated as trivalent, with its 4f electrons held in the core, so their moment and levels are left out. Its PAW file is pslibrary's, regenerated with an added f projector that was set by agreement with VASP.", "Tm's empty 4f level may really lie below the conduction band, and narrow the gap.", "The gap in r²SCAN is usually too narrow, unless a real 4f level lies inside it."], "values": {"refractive_index_at_long_wavelengths": 1.97, "electronic_permittivity": 3.87, "refractive_index_at_589_nm": 2.01, "refractive_index_at_589_nm_by_polarisation": {"at 25° from c": 1.97, "at 49° from a": 2.02, "along b": 2.04}, "birefringence_at_long_wavelengths": 0.071, "birefringence_at_589_nm": 0.078, "abbe_number": 31, "onset_of_direct_absorption_at_1_per_μm_eV": 5.36, "onset_above_band_gap_eV": 0.13, "onset_of_direct_absorption_at_10_per_μm_eV": 5.42, "direct_absorption_at_589_nm_per_μm": 0, "efficiency_of_an_ideal_solar_cell_0.5_μm_thick_by_direct_absorption_percent": 0.0}, "structure": {"cell": {"a": 5.141, "b": 12.136, "c": 6.556, "beta": 113.25}, "sites": [["Tm", "4e", 0.1389, 0.0503, 0.3009], ["Mo", "4e", 0.4223, 0.1439, 0.8713], ["O", "4e", 0.1897, 0.0648, 0.9628], ["O", "4e", 0.2588, 0.6537, 0.4025], ["O", "4e", 0.3082, 0.2211, 0.2949], ["O", "4e", 0.4985, 0.0689, 0.6623], ["F", "4e", 0.042, 0.5983, 0.9625]], "relaxed_in": "r²SCAN", "starting_structure": "a calculated one from the Materials Project"}, "ground_state": {"method": "r²SCAN", "program": "our DFT code", "energy_above_hull_meV_per_atom": 0, "magnetic_order_without_4f_moments": "none"}, "notes_on_the_results": {"notes": ["Every transition is moved up by 1.10 eV, which makes the least direct gap 5.36 eV, as in HSE06. The band gap in HSE06 is 5.23 eV, and without phonons nothing is absorbed between the two.", "The transition across r²SCAN's least direct gap, at a point near k = (0.1, 0.11, −0.5), is weak: its Kane energy 2|p|²/m is 0.22 eV, as a mean over polarisations. That is summed over the 2 transitions within about 0.03 eV of the lowest. The first transition at that point whose mean Kane energy is 1 eV or more lies 0.48 eV higher. But absorption is strong just above that gap, so the transition across the least direct gap doesn't describe the edge.", "The polarisations' onsets lie close together: their spread, from where one reaches 1 per μm to where all do, is 0.01 eV.", "Up to 12 eV, the mean ε₂, smoothed, has peaks of 5.4 at 6.0 eV and 5.0 at 10.2 eV."], "on_the_method": {"known_error": "We have no test with 4f electrons held in the core, and in our tests on 54 other crystals with direct gaps over 1.2 eV, it missed the refractive index measured below the gap by 3% on average."}}, "run_times": {"this_property": ["Our DFT code, HSE06 single point with band energies (28 atoms, 18 k-points, bands at 7 k-points): 4.6 min on 16 vCPUs (AMD EPYC).", "Our DFT code, r²SCAN single point with independent-particle optics (28 atoms, 48 k-points, 122 empty bands): 18 min on 4 vCPUs (AMD EPYC).", "Our DFT code, r²SCAN single point with independent-particle optics (28 atoms, 48 k-points, 1 k-point for the optics, 88 empty bands): 19 s on 16 vCPUs (AMD EPYC).", "Together these used 2.5 vCPU-hours."]}}